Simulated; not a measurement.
{"step": "NH3* → NH2* + H*", "covered_by": "N*, 6 in the cell, or 6.2 a nm²", "face": "CsCl-type RuSi(110)", "about": "Part of a network of reactions for the thermal atomic layer deposition of RuSi on itself. The slab was cut from the crystal at rev-vdW-DF2's lattice (a = 2.931 Å), and is 6.3 Å thick, with its lowest 50% of atoms held and Ru and Si outermost. In rev-vdW-DF2 it had the lowest surface energy of 8 endings of 5 low-index faces that aren't polar, each in its smallest cell, at chemical potentials midway between those of the film's equilibria with its two neighbouring solids. In rev-vdW-DF2's tests of this slab with Cl, CO and an adatom, a finer k-mesh than the energies' moved an energy of adsorption by up to 0.03 eV (1.5%), a wider cell (where the site was the same) by 0.02 eV (1.1%), and more held layers by 0.04 eV (2.2%), where the percentages are of those energies' mean size. The film is taken to be this form of the crystal, though it may grow in another, or be amorphous.", "method": "Plane-wave PAW DFT in our DFT code. rev-vdW-DF2 made the structures and vibrations, from starts that learned potentials proposed, and r²SCAN+rVV10, optB88-vdW and RPBE are single points on those structures. optB88-vdW is close kin to rev-vdW-DF2, so their agreement shows little. RPBE has no dispersion, so it binds large fragments too weakly, to the slab and to each other. A star marks what is adsorbed. Energies are electronic, with no zero-point energy unless they say so. PET-MAD ran with D3 dispersion. The slab is Ru32Si32, with its lowest 32 atoms held, in a cell of 0.97 nm² by 22.5 Å, with a dipole correction. Its k-mesh is 2×2 shifted for structures and 3×3 for energies, which are extrapolated from a Gaussian smearing of 0.2 eV. Each energy had a search for lower electronic states. rev-vdW-DF2's also tested for a magnet, and the other methods have spin only where it found one. In a bond or a structure the slab's atoms are marked (s) and the layer's (l), and z is from the slab's highest atom under the layer alone. Atoms count as bonded within 1.22 times the sum of their covalent radii plus 0.1 Å, and hollows of different stacking aren't told apart. Wavenumbers are with the slab held still, so by the reduced mass the stretch of a bond to one of its atoms is too low, by up to about half where that atom is much the lighter. The layer is held still too, so the stretch of a heavy atom's bond to one of its light atoms can be several times too low. The layer's copies are spectators, and whatever the equation names is added to them. Every structure has that same count, which stay whole on the slab but are arranged anew, and its energy is taken against the layer alone, as its own search arranged it, which needn't be the lowest way. What is added can squeeze the spectators into the rest of a small cell, which can cost more than on a wide face at this coverage. Only a metal atom that is added, bare or in a complex, may bond to spectators, and not if one of its ligands is their like. Any other bond to one counts as another species, and so as another step. Whether such a layer would form, or last at a process's temperature, isn't tested here. Each reactant and product is at its lowest found, in a cell of its own with the whole layer.", "the_layer_alone_in_rev-vdW-DF2": {"copies_by_their_bonds": {"N to 1 Ru and 2 Si": 3, "N to 2 Ru and 1 Si": 2, "N to 2 Ru and 2 Si": 1}, "it_rebuilds_the_face": "It moves atoms of the slab by up to about 0.9 Å."}, "search": "The learned potential PET-MAD began 18 scans and 40 guesses with the bonds half made, tried tops in 112 further arrangements of the spectators, and refined the lowest. DFT tried 3 of its lowest paths, and a lower one may exist. Moves between sites, of the spectators too, are taken to be faster than the step.", "known_errors": ["Against 15 barriers of small molecules on Ru, Rh, Ir and NiAl, derived from measurements (three are those of functionals that match molecular beams, one of them RPBE), the mean absolute error was 0.41 eV (46% of the mean size) in rev-vdW-DF2, 0.50 (55%) in r²SCAN+rVV10, 0.35 (39%) in optB88-vdW and 0.16 (18%) in RPBE. On average rev-vdW-DF2 put the 7 from the gas 0.56 eV (77%) too low, the 5 splittings on the surface 0.29 eV (31%) too low and the 3 recombinations 0.28 eV (22%) too high. In rev-vdW-DF2, 29 differences between them of over 0.2 eV (0.87 on average) were 58% off, and 86% had the right sign. So rev-vdW-DF2 missed our pass mark (0.2 eV and 25%, with differences under 50% off and 85% right in sign). RPBE met it. Trends between faces are barely tested. No measured case had a halogen, a precursor or a large ligand, or was on Mo or a silicide.", "That check is of clean faces. Among spectators only two values were checked, water's binding among O on Ru and CO's barrier to burning among O on Rh (with 0.44 of a layer, against the measured 0.5), and the mean absolute error was 0.18 eV (20% of the mean size) in rev-vdW-DF2, 0.33 (37%) in r²SCAN+rVV10, 0.18 (21%) in optB88-vdW and 0.27 (30%) in RPBE. These are too few for a pass.", "A lower arrangement may exist. A fragment that is no step's reactant has seldom had such a start.", "Of 161 random states and tops on covered faces, a search twice as long from another seed found one lower by over 0.1 eV for 29 (18%), by 1.12 eV at most, and only a higher one for 25. It found one for 1 of the 2 that had none.", "In 14 random cases with no spin in the narrower cells, VASP's r²SCAN+rVV10 gave the saddles' heights over their two ends within 0.008 eV of this program's on average (1.0% of their mean size), and 0.04 eV at worst."], "outcome": "The top is a saddle that was converged on DFT's forces, with a negative curvature along its mode. DFT relaxations from its two sides gave the structures before and after it. Those could stop at 0.05 eV/Å, so either may be a shelf and no true minimum.", "top_above_the_reactants_eV": {"covered": {"rev-vdW-DF2": 1.41, "r²SCAN+rVV10": 1.6, "optB88-vdW": 1.32, "RPBE": 1.44, "range": "0.28 eV, 19% of their mean size (0.28 eV without RPBE)"}, "clean": {"rev-vdW-DF2": 1.44, "r²SCAN+rVV10": 1.62, "optB88-vdW": 1.37, "RPBE": 1.46}}, "top_above_the_free_molecule_eV": {"covered": {"rev-vdW-DF2": 0.06, "r²SCAN+rVV10": 0.08, "optB88-vdW": -0.05, "RPBE": 0.64, "range": "0.69 eV, 333% of their mean size (0.13 eV without RPBE)", "signs": "differ"}, "clean": {"rev-vdW-DF2": 0.45, "r²SCAN+rVV10": 0.52, "optB88-vdW": 0.41, "RPBE": 0.95}}, "top_above_the_products_eV": {"covered": {"rev-vdW-DF2": 0.8, "r²SCAN+rVV10": 0.95, "optB88-vdW": 0.78, "RPBE": 0.7, "range": "0.25 eV, 31% of their mean size (0.17 eV without RPBE)"}, "clean": {"rev-vdW-DF2": 0.98, "r²SCAN+rVV10": 1.11, "optB88-vdW": 0.95, "RPBE": 0.87}}, "reaction_energy_eV": {"covered": {"rev-vdW-DF2": 0.61, "r²SCAN+rVV10": 0.66, "optB88-vdW": 0.55, "RPBE": 0.73, "range": "0.18 eV, 28% of their mean size (0.11 eV without RPBE)", "signs": "agree"}, "clean": {"rev-vdW-DF2": 0.46, "r²SCAN+rVV10": 0.5, "optB88-vdW": 0.42, "RPBE": 0.6}}, "rise_of_the_top_from_the_clean_face_eV": {"rev-vdW-DF2": -0.4, "r²SCAN+rVV10": -0.44, "optB88-vdW": -0.45, "RPBE": -0.31, "range": "0.14 eV, 35% of their mean size (0.05 eV without RPBE)", "signs": "agree"}, "rates": {"about": "By transition-state theory, at kT/h over the highest in free energy of the top and the two sides, with no tunnelling, diffusion or count of equivalent paths. Where two fragments meet, a constant is per site, and is to be multiplied by both coverages. The adsorbate's atoms vibrate harmonically on a rigid slab, with imaginary modes and those under 50 cm⁻¹ raised to that, which understates the entropy of what is loosely bound. They leave out the layer's own vibrations and the entropy of its arrangements.", "°C": [200, 300, 400], "forward": {"rev-vdW-DF2_zero_point_change_to_the_top_eV": -0.22, "rev-vdW-DF2_prefactor_over_the_top_at_300_°C_per_s": "8.2e+12", "log10_rate_constant_per_s": {"rev-vdW-DF2": [0.2, 2.4, 4.1], "r²SCAN+rVV10": [-1.9, 0.8, 2.6], "optB88-vdW": [1.1, 3.2, 4.7], "RPBE": [-0.1, 2.2, 3.9], "range": [3.0, 2.4, 2.1], "range_without_RPBE": [3.0, 2.4, 2.1]}}, "backward": {"rev-vdW-DF2_zero_point_change_to_the_top_eV": -0.07, "rev-vdW-DF2_prefactor_over_the_top_at_300_°C_per_s": "1.2e+13", "log10_rate_constant_per_s": {"rev-vdW-DF2": [5.2, 6.6, 7.6], "r²SCAN+rVV10": [3.7, 5.4, 6.5], "optB88-vdW": [5.5, 6.8, 7.8], "RPBE": [6.2, 7.5, 8.4], "range": [2.5, 2.1, 1.9], "range_without_RPBE": [1.8, 1.4, 1.3]}}, "from_the_gas": {"about": "Of an ideal gas that is trapped at every collision, and then either leaves or takes this step, on 15 sites a nm². It assumes a free way to where the path begins, which may be a ready hole in the layer, so the real chance may be orders of magnitude lower.", "collisions_per_site_and_s_at_10_Pa": [20000.0, 18000.0, 16000.0], "log10_chance_per_collision_if_the_way_in_is_free": {"rev-vdW-DF2": [-2.9, -2.9, -2.8], "r²SCAN+rVV10": [-3.1, -3.1, -3.0], "optB88-vdW": [-1.8, -2.0, -2.1], "RPBE": [-9.1, -8.0, -7.2], "range": [7.3, 6.0, 5.1], "range_without_RPBE": [1.3, 1.1, 0.9]}}}, "in_rev-vdW-DF2": {"apart": {"NH3*": "N to 1 Si", "H*": "H to 1 Ru", "NH2*": "N to 1 Ru and 1 Si"}, "along_the_path": {"before": {"eV_against_the_top_on_the_structures_mesh": -1.21, "parting_N1–H4_Å": 1.03, "bonded": "N to 1 Si"}, "top": {"eV_against_the_top_on_the_structures_mesh": 0.0, "parting_N1–H4_Å": 1.48, "bonded": "N to 1 Si; H to 1 Ru"}, "after": {"eV_against_the_top_on_the_structures_mesh": -0.74, "parting_N1–H4_Å": 2.54, "bonded": "N to 1 Si; H to 1 Ru"}}, "at_the_top": {"bonds_to_the_slab_Å": {"N1–Si(s)": [1.81], "H4–Ru(s)": [1.86]}, "own_bonds_Å": {"N1–H2": 1.03, "N1–H3": 1.02}, "bader_charge_e": -0.37, "bader_charges_e": {"N1": -1.34, "H2": 0.42, "H3": 0.4, "H4": 0.15}, "work_function_eV": {"the_layer_alone": 5.84, "with_it": 5.0}, "wavenumbers_cm-1": "1157i 127 235 397 567 662 743 963 1179 1469 3340 3462", "to_the_nearest_spectators_Å": ["H4–N(l) 2.62", "H2–N(l) 2.64", "N1–N(l) 2.86"], "structure_Å": "N1 0.00 0.00 1.77; H2 -0.94 0.04 2.19; H3 0.75 -0.08 2.46; H4 0.08 1.14 0.83; Si(s) 0.12 -0.69 0.10; Ru(s) -0.31 1.45 -0.96; N(l) -1.89 2.71 0.15; N(l) -3.13 0.01 0.73; N(l) 1.56 -1.64 0.02"}}, "doubts": ["The barrier to getting through the layer from the gas has no estimate here, and may be what limits this step.", "Some of these results are doubtful; see the notes after them."], "notes_on_the_results": {"doubts": ["NH3*, with the layer, moves an atom of the slab by about 1.46 Å, so it doesn't simply lie on the face as that was cut.", "H*, with the layer, moves an atom of the slab by about 0.92 Å, so it doesn't simply lie on the face as that was cut.", "NH2*, with the layer, moves an atom of the slab by about 1.15 Å, so it doesn't simply lie on the face as that was cut.", "In rev-vdW-DF2 1 of 5 starts of NH2* didn't stay as they were. The lowest of those moved an atom of the surface by 2.1 Å, 0.23 eV below the given state, which may be short-lived.", "The top, with the layer, moves an atom of the slab by about 1.19 Å, so it doesn't simply lie on the face as that was cut."]}, "run_times": ["a search for a fragment's layers with the learned potential PET-MAD (84 atoms): 2,569 s on 16 vCPUs (AMD EPYC).", "anneals by molecular dynamics, and relaxations with a learned potential, and not DFT (70 atoms): 101 s on one shared H100.", "relaxations with a learned potential, and not DFT (70 atoms): 1 s on one shared H100.", "rev-vdW-DF2 relaxation of a slab in our DFT code, 5 runs (70 atoms): 58 to 112 s each on 16 vCPUs (AMD EPYC, Intel Xeon).", "rev-vdW-DF2 single point on a slab in our DFT code, with a search for lower electronic states, 3 runs (70 to 74 atoms): 46 to 373 s each on 16 vCPUs (AMD EPYC, Intel Xeon).", "a search for a fragment's poses with the learned potential PET-MAD (68 atoms): 48 s on 16 vCPUs (AMD EPYC).", "a search for a step's saddles with the learned potential PET-MAD, 2 runs (68 to 74 atoms): 314 to 1,133 s each on 16 vCPUs (AMD EPYC).", "a search for a fragment's poses among spectators with the learned potential PET-MAD (74 atoms): 287 s on 16 vCPUs (Intel Xeon).", "rev-vdW-DF2 search for a saddle and its ends in our DFT code, with the learned potential PET-MAD choosing the steps (74 atoms): 551 s on 16 vCPUs (AMD EPYC).", "r²SCAN+rVV10 single point on a slab in our DFT code, with a search for lower electronic states, 2 runs (70 to 74 atoms): 116 to 149 s each on 16 vCPUs (AMD EPYC, Intel Xeon).", "optB88-vdW single point on a slab in our DFT code, with a search for lower electronic states, 2 runs (70 to 74 atoms): 51 to 59 s each on 16 vCPUs (AMD EPYC, Intel Xeon).", "RPBE single point on a slab in our DFT code, with a search for lower electronic states, 2 runs (70 to 74 atoms): 26 to 47 s each on 16 vCPUs (AMD EPYC, Intel Xeon).", "rev-vdW-DF2 force constants of an adsorbate by finite differences in our DFT code (74 atoms): 761 s on 16 vCPUs (Intel Xeon)."]}